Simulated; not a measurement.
{"material": "amorphous SiO₂/largely crystalline HfO₂ with an oxide layer of 50% Gd and 50% Yb", "family": "dipole layers between amorphous silica and largely crystalline hafnia", "design": {"dopant": "Gd", "codopant": "Yb", "share": 50}, "added_cations_1e14_per_cm2": {"Gd": 3.63, "Yb": 3.63}, "method": "Learned potentials made this structure. NEP89 quenched the two films, and PET-MAD relaxed them, and then, with every mass set to 25 u, melted the middle of the stack at 5000 K, held it at 3200 K for 4.5 ps, cooled it to 1400 K in 9 ps and then to 100 K, and relaxed it. r²SCAN in VASP at 420 eV (PAW, Γ point, dipole correction) then relaxed it for up to 12 steps, towards 0.12 eV/Å. Atoms tagged 0 stayed where the potentials put them, and those tagged 2 moved as one body. A threshold shift is the vacuum step of a blank, which is the same stack with a layer of HfO₂, less this stack's. The learned potential is poor for open 4f shells, so it melted Y in place of Gd, and only the DFT relaxation tells the two apart. There Gd is trivalent, with its 4f electrons held in the core, so their levels are left out of the gap. The learned potential is poor for open 4f shells, so it melted Lu in place of Yb, and only the DFT relaxation tells the two apart. There Yb is trivalent, with its 4f electrons held in the core, so their levels are left out of the gap. Our DFT code has no PAW file of Eu, Gd or Yb with 4f in the core, so VASP calculated these cells. The undoped ones are our DFT code's.", "check_against_measurements": "This method missed its check: for six elements, differences between mean shifts were 0.32 V off, where 0.25 was allowed and predicting no change gives 0.44. That supports a large change's direction, and not its size. The other quantities are unchecked. Measured with Gd alone, in other stacks: about −0.35 V from a cap of unknown dose, though +0.11 V without the gate's silicon overlayer (Caraveo-Frescas et al., Applied Physics Letters, 2012). No measured shift was compared for Yb.", "limits": "There is no silicon channel, gate metal or fixed charge, and the layer was put at the interface by hand. The potentials have no explicit long-range electrostatics. PET-MAD's energies favour large dipoles more than r²SCAN's do, so it probably exaggerates differences between layers. The slab's free faces can set its gap. The melt's height is fixed by an assumed volume for each oxide, which the added thickness mostly repeats.", "note": "This is one small glass. Its step scatters from glass to glass by 0.6 to 1.2 V, depending on the layer, so only the mean of many is a prediction. A state's shares are of its weight inside VASP's PAW spheres, and another division would give other shares.", "zero_of_the_shifts": "The blank only adds HfO₂ to HfO₂, which should shift nothing, yet its vacuum step lies 0.26 ± 0.05 V from that of the stack with no layer, for an unknown cause. So the zero of these shifts is unsure by about that much, and those from the blank were mostly more negative than the measured ones.", "threshold_shift_of_all_cells_V": {"mean": -0.424, "standard_error": 0.083, "cells": 128, "mean_from_the_stack_with_no_layer": -0.159}, "r2SCAN": {"vacuum_step_hafnia_less_silica_eV": -1.723, "slab_gap_eV": 4.096, "highest_filled_state_shares": {"Si": 0.0, "O": 0.91, "Hf": 0.01, "Yb": 0.0, "Gd": 0.08}, "lowest_empty_state_shares": {"Si": 0.0, "O": 0.15, "Hf": 0.85, "Yb": 0.0, "Gd": 0.0}, "threshold_shift_V": -0.056, "largest_force_left_eV_per_angstrom": 0.193, "dopants": {"Gd": {"effective_coordination_number": 5.08, "oxygen_bond_angstrom": 2.254, "share_of_its_oxygens_on_Si": 0.45, "share_of_its_oxygens_on_Hf": 0.6}, "Yb": {"effective_coordination_number": 5.51, "oxygen_bond_angstrom": 2.189, "share_of_its_oxygens_on_Si": 0.23, "share_of_its_oxygens_on_Hf": 0.73}}, "Si_O_Si_bridges": 40, "oxygens_on_one_Si": 16, "O_O_bonds": 0}, "structure_from_the_learned_potentials": {"cell_angstrom": [10.5, 10.5, 29.0], "elements": "Si O O Si O O O O O O O O O O Si O O O O Si O Si O Si O O O Si O O Si O Si Si O O O O O Si O O Si Si Si Si Si O O O O O O Si Si O O O Si Si Si Si O O O O O O Si Si O O O O O Hf O O Hf Hf O O O Hf Hf O Hf O Hf O O Hf O O O O O O O O O O Hf Hf O Hf O Hf Hf Hf O O Hf O O O O O O O O Hf O O O O O O Hf O O Hf O Hf Hf O Hf O Hf Hf Hf O O O O O O Yb O O O Yb Gd Yb O Gd O Yb O O O O Gd Gd", "tags": "01100000110010110111111101010010011001101110101111100110110000110000011012222112121222122211122222122121112111112111221112112121122211112221212211111111111111111111", "positions_angstrom": [[5.218, 5.362, 7.873], [8.741, 7.496, 12.02], [7.979, 3.983, 9.305], [4.324, 3.213, 5.984], [1.137, 1.319, 5.8], [6.629, 0.207, 6.002], [0.399, 10.289, 7.954], [4.559, 6.758, 7.314], [2.56, 4.186, 10.082], [0.407, 9.35, 13.225], [2.836, 3.386, 5.342], [2.194, 7.564, 6.53], [1.108, 8.661, 9.843], [7.838, 1.337, 8.12], [1.457, 3.298, 9.24], [9.072, 6.284, 9.745], [4.456, 1.588, 6.113], [9.027, 8.858, 9.656], [1.935, 2.896, 12.671], [5.562, 1.56, 13.867], [5.529, 5.107, 9.454], [2.682, 8.248, 9.862], [3.598, 8.495, 11.226], [6.614, 4.349, 13.127], [0.028, 6.51, 5.382], [6.269, 1.21, 12.47], [10.154, 7.907, 7.535], [8.394, 7.554, 10.47], [5.563, 3.87, 5.108], [4.366, 4.037, 7.407], [9.836, 0.072, 13.123], [4.326, 9.26, 6.162], [7.028, 4.199, 5.81], [9.265, 4.908, 8.971], [9.474, 0.543, 14.657], [3.38, 8.829, 8.526], [7.637, 2.713, 6.018], [2.756, 6.628, 9.752], [2.364, 0.427, 11.766], [1.472, 2.885, 6.079], [3.606, 5.888, 12.124], [6.753, 7.466, 10.367], [3.289, 6.504, 13.673], [0.607, 7.782, 6.212], [2.367, 5.561, 10.927], [0.201, 0.11, 6.333], [6.931, 10.362, 11.873], [5.447, 3.271, 13.798], [10.422, 1.306, 12.282], [4.037, 1.025, 13.994], [2.027, 7.465, 13.9], [1.792, 2.91, 7.67], [9.182, 0.542, 6.021], [6.514, 3.865, 9.957], [6.436, 0.966, 9.004], [9.522, 5.233, 7.431], [5.91, 2.42, 9.531], [1.261, 1.975, 10.112], [10.381, 8.952, 8.767], [7.81, 1.194, 6.518], [5.103, 0.162, 6.554], [3.623, 8.076, 7.101], [0.094, 4.139, 9.4], [6.799, 0.023, 10.265], [5.194, 0.178, 8.162], [0.514, 9.245, 5.498], [6.644, 5.122, 7.105], [0.252, 3.848, 5.606], [9.777, 5.136, 5.844], [1.403, 1.709, 11.716], [1.048, 5.904, 11.728], [8.309, 4.967, 5.122], [9.324, 2.394, 19.091], [5.414, 8.514, 22.067], [5.415, 5.796, 21.883], [1.917, 7.05, 23.464], [1.916, 5.796, 21.883], [5.274, 7.563, 16.737], [8.818, 4.609, 15.618], [5.412, 1.794, 23.456], [7.222, 4.66, 20.252], [3.662, 0.501, 23.821], [3.644, 9.809, 20.237], [7.163, 9.632, 22.353], [0.164, 4.387, 22.37], [1.911, 3.27, 22.074], [6.336, 7.412, 15.13], [7.16, 2.942, 23.89], [8.911, 1.795, 23.459], [8.913, 3.273, 22.078], [7.361, 5.929, 15.868], [3.459, 3.405, 18.344], [7.209, 9.766, 20.213], [7.163, 8.196, 23.887], [1.907, 0.546, 21.87], [8.918, 5.801, 21.889], [8.91, 0.548, 21.87], [1.916, 8.517, 22.066], [6.864, 7.036, 19.465], [0.161, 2.941, 23.892], [5.412, 0.544, 21.869], [3.133, 5.313, 14.741], [3.663, 4.384, 22.363], [2.101, 0.641, 19.708], [3.554, 4.596, 20.269], [5.379, 5.746, 19.785], [3.665, 8.198, 23.885], [1.933, 6.103, 19.803], [8.093, 0.674, 15.987], [0.147, 3.677, 18.379], [0.131, 10.238, 20.067], [3.959, 1.745, 19.385], [5.414, 7.048, 23.466], [4.503, 7.616, 13.851], [3.271, 2.967, 16.498], [1.602, 2.408, 18.917], [7.16, 0.5, 23.826], [3.667, 5.753, 23.838], [8.922, 4.91, 18.084], [8.697, 10.328, 17.834], [5.321, 4.356, 18.303], [3.664, 9.633, 22.349], [1.95, 4.923, 18.141], [8.152, 2.684, 16.495], [7.165, 5.753, 23.843], [2.017, 10.086, 18.077], [8.915, 8.519, 22.075], [5.417, 9.924, 18.068], [8.86, 6.224, 19.639], [5.414, 3.269, 22.071], [0.172, 5.754, 23.846], [1.91, 1.794, 23.457], [3.747, 7.035, 19.462], [5.421, 0.404, 19.752], [5.397, 7.382, 11.768], [8.425, 10.198, 12.407], [0.165, 9.635, 22.351], [0.159, 0.5, 23.826], [8.917, 7.052, 23.471], [8.72, 0.649, 19.744], [7.163, 4.387, 22.368], [0.21, 4.005, 16.368], [3.661, 2.942, 23.887], [0.168, 8.198, 23.885], [10.117, 6.058, 14.89], [6.599, 4.013, 11.55], [8.955, 7.551, 18.134], [10.481, 7.145, 13.058], [6.396, 1.06, 15.118], [0.175, 4.734, 20.16], [0.304, 7.275, 19.867], [7.323, 3.442, 18.412], [0.184, 8.779, 18.227], [1.417, 5.814, 16.063], [8.001, 4.052, 13.869], [3.158, 3.092, 14.377], [7.406, 8.982, 15.731], [7.1, 8.56, 17.928], [6.213, 5.954, 13.197], [6.909, 1.702, 19.467], [1.73, 7.484, 17.319], [6.058, 9.104, 12.458], [2.841, 9.586, 13.155], [3.647, 8.576, 17.919]]}, "structure_after_r2SCAN": {"cell_angstrom": [10.5, 10.5, 29.0], "elements": "Si O O Si O O O O O O O O O O Si O O O O Si O Si O Si O O O Si O O Si O Si Si O O O O O Si O O Si Si Si Si Si O O O O O O Si Si O O O Si Si Si Si O O O O O O Si Si O O O O O Hf O O Hf Hf O O O Hf Hf O Hf O Hf O O Hf O O O O O O O O O O Hf Hf O Hf O Hf Hf Hf O O Hf O O O O O O O O Hf O O O O O O Hf O O Hf O Hf Hf O Hf O Hf Hf Hf O O O O O O Yb O O O Yb Gd Yb O Gd O Yb O O O O Gd Gd", "tags": "01100000110010110111111101010010011001101110101111100110110000110000011012222112121222122211122222122121112111112111221112112121122211112221212211111111111111111111", "positions_angstrom": [[5.218, 5.362, 7.873], [8.659, 7.51, 11.982], [7.985, 3.97, 9.273], [4.324, 3.213, 5.984], [1.137, 1.319, 5.8], [6.629, 0.207, 6.002], [0.399, 10.289, 7.954], [4.559, 6.758, 7.314], [2.57, 4.162, 10.058], [0.392, 9.357, 13.172], [2.836, 3.386, 5.342], [2.194, 7.564, 6.53], [1.095, 8.64, 9.844], [7.838, 1.337, 8.12], [1.447, 3.301, 9.218], [9.041, 6.29, 9.728], [4.456, 1.588, 6.113], [9.018, 8.87, 9.641], [1.813, 2.926, 12.55], [5.508, 1.593, 13.782], [5.532, 5.109, 9.451], [2.666, 8.233, 9.838], [3.571, 8.482, 11.198], [6.574, 4.365, 13.043], [0.028, 6.51, 5.382], [6.217, 1.191, 12.406], [10.154, 7.907, 7.535], [8.347, 7.566, 10.42], [5.563, 3.87, 5.108], [4.366, 4.037, 7.407], [9.814, 0.076, 13.07], [4.326, 9.26, 6.162], [7.028, 4.199, 5.81], [9.262, 4.911, 8.968], [9.516, 0.583, 14.599], [3.38, 8.829, 8.526], [7.637, 2.713, 6.018], [2.754, 6.614, 9.712], [2.322, 0.44, 11.704], [1.472, 2.885, 6.079], [3.574, 5.86, 12.078], [6.708, 7.496, 10.272], [3.267, 6.495, 13.612], [0.607, 7.782, 6.212], [2.353, 5.542, 10.881], [0.201, 0.11, 6.333], [6.904, 10.342, 11.846], [5.405, 3.296, 13.706], [10.36, 1.277, 12.166], [3.987, 1.045, 13.901], [1.972, 7.41, 13.891], [1.792, 2.91, 7.67], [9.182, 0.542, 6.021], [6.515, 3.847, 9.912], [6.436, 0.958, 8.991], [9.522, 5.233, 7.431], [5.895, 2.414, 9.487], [1.207, 1.953, 10.027], [10.381, 8.952, 8.767], [7.81, 1.194, 6.518], [5.103, 0.162, 6.554], [3.623, 8.076, 7.101], [0.11, 4.178, 9.403], [6.808, 0.007, 10.242], [5.194, 0.178, 8.162], [0.514, 9.245, 5.498], [6.644, 5.122, 7.105], [0.252, 3.848, 5.606], [9.777, 5.136, 5.844], [1.337, 1.701, 11.622], [1.033, 5.915, 11.671], [8.309, 4.967, 5.122], [9.174, 2.452, 18.894], [5.261, 8.56, 21.781], [5.262, 5.841, 21.597], [1.764, 7.096, 23.178], [1.764, 5.842, 21.597], [5.233, 7.639, 16.536], [8.767, 4.687, 15.48], [5.259, 1.84, 23.17], [7.08, 4.692, 19.978], [3.509, 0.547, 23.535], [3.507, 9.829, 19.952], [7.01, 9.678, 22.067], [0.012, 4.433, 22.084], [1.758, 3.315, 21.788], [6.306, 7.49, 14.934], [7.008, 2.988, 23.604], [8.758, 1.84, 23.173], [8.761, 3.319, 21.792], [7.297, 6.005, 15.671], [3.308, 3.426, 18.163], [7.059, 9.812, 19.944], [7.01, 8.242, 23.601], [1.754, 0.592, 21.584], [8.765, 5.847, 21.603], [8.758, 0.593, 21.584], [1.763, 8.562, 21.78], [6.714, 7.065, 19.233], [0.009, 2.987, 23.606], [5.259, 0.59, 21.583], [3.161, 5.326, 14.707], [3.511, 4.43, 22.077], [1.959, 0.666, 19.44], [3.41, 4.64, 20.01], [5.236, 5.778, 19.518], [3.513, 8.244, 23.599], [1.783, 6.169, 19.514], [8.049, 0.726, 15.828], [0.014, 3.692, 18.156], [-0.009, 10.275, 19.815], [3.798, 1.772, 19.185], [5.262, 7.094, 23.18], [4.45, 7.634, 13.736], [3.076, 2.865, 16.365], [1.448, 2.443, 18.741], [7.008, 0.546, 23.54], [3.514, 5.799, 23.552], [8.802, 4.942, 17.817], [8.588, 10.371, 17.632], [5.165, 4.372, 18.054], [3.512, 9.679, 22.063], [1.819, 4.921, 17.915], [8.106, 2.727, 16.306], [7.012, 5.799, 23.557], [1.891, 10.157, 17.784], [8.762, 8.565, 21.789], [5.308, 10.019, 17.808], [8.712, 6.247, 19.391], [5.262, 3.314, 21.785], [0.019, 5.8, 23.56], [1.758, 1.84, 23.171], [3.627, 7.055, 19.243], [5.28, 0.466, 19.494], [5.364, 7.374, 11.669], [8.381, 10.193, 12.423], [0.013, 9.681, 22.065], [0.006, 0.546, 23.54], [8.764, 7.097, 23.185], [8.574, 0.711, 19.502], [7.011, 4.433, 22.082], [0.144, 4.033, 16.155], [3.509, 2.988, 23.601], [0.016, 8.243, 23.599], [10.052, 6.143, 14.784], [6.599, 3.965, 11.496], [8.798, 7.569, 17.916], [10.447, 7.174, 12.956], [6.32, 1.116, 15.05], [0.028, 4.782, 19.896], [0.138, 7.31, 19.652], [7.176, 3.48, 18.152], [0.038, 8.818, 17.983], [1.362, 5.834, 15.908], [7.972, 4.092, 13.764], [3.073, 3.113, 14.252], [7.358, 9.058, 15.542], [6.977, 8.628, 17.743], [6.152, 5.965, 13.066], [6.768, 1.74, 19.199], [1.632, 7.432, 17.265], [6.051, 9.06, 12.419], [2.827, 9.602, 13.121], [3.549, 8.635, 17.713]]}, "run_times": ["melt and quench of 2 cells with the learned potential PET-MAD, 64 runs (164 atoms): 2,868 to 4,470 s each on 4 vCPUs (AMD EPYC, Intel Xeon).", "r²SCAN relaxation in VASP, 128 runs (164 atoms): 917 to 5,126 s each on 16 vCPUs (AMD EPYC, Intel Xeon).", "HSE06 single point in VASP, 4 runs (164 atoms): 1,371 to 2,022 s each on 16 vCPUs (AMD EPYC, Intel Xeon)."]}